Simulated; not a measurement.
{"formula": "Tl2InCrCl6", "space_group": "R-3", "property": "electric field gradients and quadrupole couplings", "method": {"name": "r²SCAN+U+rVV10 (U = 1 eV on Cr)", "program": "dft", "known_error": "In our tests on 74 crystals, none a known magnet or with a U, 83 quadrupole couplings lay typically 10% from the measured ones, but small ones can be far off, and in four salts with nearly degenerate d orbitals Fe's Mössbauer splittings were mostly 1.6 to 3 times too large."}, "notes": ["The gradients are for atoms at rest. Vzz is the tensor's principal value of largest size. A coupling is the size of eQVzz/h, for the isotope's tabulated quadrupole moment Q (Stone, IAEA, INDC(NDS)-0833, 2021).", "Spin–orbit coupling is left out, which can move the gradients at and beside Tl and In. In our tests it moved some heavy elements' by next to nothing, and Bi's in Bi₂Se₃ by over half.", "We haven't compared a gradient at Tl with measurement, so the known error doesn't cover it.", "The gradients are those of the magnetic state, whose order, uneven filling of the orbitals or slight distortion can give a site a gradient or an asymmetry that the structure's symmetry forbids. Where it makes a site's atoms differ, the largest is given. An NQR line leaves out the hyperfine field of that order, which would split it.", "The remaining notes are on the crystal's structure and ground state.", "In our tests on five chlorides and bromides, the gap in r²SCAN with a U was up to 1.5 eV too narrow.", "r²SCAN+U+rVV10 can choose the wrong magnetic order, or give one to a crystal that really has none."], "values": {"sites": {"Tl": {"Vzz_1e21_V_per_m2": 1.0, "asymmetry": 0.02}, "In": {"Vzz_1e21_V_per_m2": 3.1, "asymmetry": 0.01, "isotope": "115In", "quadrupole_coupling_size_MHz": 57.8, "highest_NQR_line_MHz": 9.63}, "Cr": {"Vzz_1e21_V_per_m2": 0.084, "asymmetry": 0.21, "isotope": "53Cr", "quadrupole_coupling_size_MHz": 0.305, "highest_NQR_line_MHz": 0.153}, "Cl": {"Vzz_1e21_V_per_m2": 11.0, "asymmetry": 0.12, "Vzz_axis": "towards a neighbouring Cr", "isotope": "35Cl", "quadrupole_coupling_size_MHz": 21.7, "highest_NQR_line_MHz": 10.9}}}, "structure": {"cell": {"a": 7.703, "c": 15.923}, "sites": [["Tl", "6c", 0, 0, 0.2503], ["In", "3a", 0, 0, 0], ["Cr", "3b", 0, 0, 0.5], ["Cl", "18f", 0.0515, 0.2725, 0.5854]], "relaxed_in": "r²SCAN+U+rVV10 (U = 1 eV on Cr)", "starting_structure": "a calculated one from the Alexandria database"}, "ground_state": {"method": "r²SCAN+U+rVV10", "program": "dft", "energy_above_hull_meV_per_atom": 49, "magnetic_order": "antiferromagnetic"}, "notes_on_the_results": {"notes": ["Among the atoms of Cl, Vzz lies along 3 different directions.", "By Löwdin's projections, Cl's p orbital along the axis of Vzz holds 1.70 electrons, and the two across it 1.87 each on average. These counts move charge from anions to cations, so they compare only between sites with like neighbours, and to about 0.03 electron. In our tests an imbalance of under 0.2 electron followed the gradient poorly."]}, "run_times": {"this_property": ["r²SCAN+U+rVV10 single point with electric field gradients (20 atoms, 108 k-points, spin-polarised): 60 s on 16 vCPUs (Intel Xeon).", "r²SCAN+U+rVV10 single point (20 atoms, 108 k-points, spin-polarised): 86 s on 16 vCPUs (Intel Xeon).", "Together these used 39 vCPU-minutes."]}}